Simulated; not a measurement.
{"formula": "Mg2Ni5Si4", "space_group": "Fmmm", "property": "Bader charges", "method": {"name": "r²SCAN, with Bader's analysis of the density", "program": "our DFT code", "known_error": "In our tests on over 100 crystals, our DFT code's and VASP's mean charges of an element differed by 0.01 e in the median, and by about 0.3 e at most, in perchlorates, where our DFT code's match a calculation with all the electrons."}, "notes": ["A Bader charge is not an oxidation state: in a salt it's usually smaller, and in an alloy it also counts how the atoms share the space.", "Our own script averages the atoms' charges, and gives any maximum of the density on a bond between two like atoms of a non-metal or metalloid to those atoms.", "Electrons between the atoms, as in an electride, count as an atom's unless the density has a maximum there."], "values": {"mean_charges_e": {"Mg": 1.65, "Ni": -0.69, "Si": 0.04}, "mean_basin_volumes_Å3": {"Mg": 6.0, "Ni": 15.2, "Si": 15.4}}, "structure": {"cell": {"a": 4.971, "b": 8.461, "c": 14.211}, "sites": [["Mg", "8i", 0, 0, 0.387], ["Ni", "4a", 0, 0, 0], ["Ni", "8e", 0.25, 0.25, 0], ["Ni", "8f", 0.25, 0.25, 0.25], ["Si", "16m", 0, 0.1633, 0.1284]], "relaxed_in": "r²SCAN", "starting_structure": "a calculated one from the Alexandria database"}, "ground_state": {"method": "r²SCAN", "program": "our DFT code", "energy_above_hull_meV_per_atom": 91, "magnetic_order": "none"}, "run_times": {"this_property": ["Our DFT code, r²SCAN single point with Bader charges (11 atoms, 600 k-points): 2.1 min on 4 vCPUs (Intel Xeon)."]}}